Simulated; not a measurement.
{"formula": "NiIr3Ge4", "space_group": "Pm", "property": "relaxed structure and formation energy", "method": {"name": "r²SCAN", "program": "our DFT code", "known_error": "On alloys and other crystals with few anions or none in our tests, it missed measured formation enthalpies by 0.05 eV per atom and volumes by 1.5% on average. Its competing phases and elements may have used any of our builds. Put on one zero, their energies agreed within 0.13 meV per atom in nine of ten, but about one magnetic run in fifty ended in another state."}, "notes": ["A learned potential took the relaxation's first steps, and DFT finished it. No distortion of lower symmetry was looked for, except any that an order of spins or orbitals brings, so the crystal may be unstable against one.", "The values with spin–orbit coupling rest on a further run, with no atom moved. All the others leave it out. In our tests on six compounds, our DFT code and VASP differed by 0.01 eV per atom on average in the coupling's effect on the formation energy.", "The hull is built from a list of measured and predicted phases of these elements, in the same method. Most of those were relaxed by a learned potential and then loosely by DFT, which in a few left the potential's cell as it was.", "In our tests the cohesive energies of 22 transition metals missed by 0.4 eV per atom on average, and a compound carries its elements' errors in proportion.", "The states at the Fermi level are averaged over about 0.1 eV.", "A label such as Ir1 counts that element's sites, in the structure's order.", "The formation energy is relative to ferromagnetic fcc Ni, fcc Ir and diamond Ge.", "Our list of phases has no other structure of this formula, so none was compared."], "structure": {"cell": {"a": 5.487, "b": 3.543, "c": 6.219, "beta": 90.16}, "sites": [["Ni", "1a", 0, 0, 0], ["Ir", "1a", 0.5, 0, 0.0883], ["Ir", "1b", 0.4977, 0.5, 0.4932], ["Ir", "1b", 0.9956, 0.5, 0.5896], ["Ge", "1a", 0.1906, 0, 0.3701], ["Ge", "1a", 0.69, 0, 0.7197], ["Ge", "1b", 0.3074, 0.5, 0.8713], ["Ge", "1b", 0.8101, 0.5, 0.2075]], "relaxed_in": "r²SCAN", "before_relaxation": {"source": "a calculated one from the Open Quantum Materials Database", "space_group": "Pm", "cell": {"a": 5.543, "b": 3.545, "c": 6.295, "beta": 90.15}, "sites": [["Ni", "1a", 0, 0, 0], ["Ir", "1a", 0.4991, 0, 0.0918], ["Ir", "1b", 0.495, 0.5, 0.4955], ["Ir", "1b", 0.9926, 0.5, 0.5929], ["Ge", "1a", 0.1883, 0, 0.3708], ["Ge", "1a", 0.6882, 0, 0.7248], ["Ge", "1b", 0.3045, 0.5, 0.8722], ["Ge", "1b", 0.8083, 0.5, 0.2115]]}}, "values": {"formation_energy_eV_per_atom": -0.338, "energy_above_hull_meV_per_atom": 0, "cohesive_energy_eV_per_atom": 5.53, "band_gap_eV": 0.0, "states_at_fermi_level_per_eV_per_atom": 0.31, "unenhanced_sommerfeld_coefficient_mJ_per_K2_per_mol_of_atoms": 0.72, "density_g_per_cm3": 12.72, "volume_Å3_per_atom": 15.11, "magnetic_order": "none", "formation_energy_with_spin_orbit_eV_per_atom": -0.321, "band_gap_with_spin_orbit_eV": 0.0, "states_at_fermi_level_with_spin_orbit_per_eV_per_atom": 0.31, "dimensions_of_bonding": 3, "is_polar": true, "nearest_neighbours_Å": {"Ni–Ge": 2.43, "Ir–Ge": 2.44}, "neighbours": {"Ni": "6 Ge (3 at 2.43, 1 at 2.53 and 2 at 2.58 Å) and 4 Ir (2 at 2.80 and 2 at 3.11 Å)", "Ir1 and Ir3": "6 Ge at 2.44 to 2.58 Å, 2 Ni at 2.80 to 3.11 Å and 2 Ir at 2.80 to 3.08 Å", "Ir2": "6 Ge at 2.47 to 2.58 Å and 4 Ir (1 at 2.80, 1 at 2.82 and 2 at 3.08 Å)", "Ge1": "5 Ir (1 at 2.44, 2 at 2.48 and 2 at 2.56 Å), 1 Ni at 2.53 Å and 2 Ge at 2.92 Å", "Ge2": "1 Ni at 2.43 Å, 5 Ir (2 at 2.50, 1 at 2.52 and 2 at 2.57 Å) and 2 Ge at 2.91 Å", "Ge3": "4 Ir (1 at 2.45, 2 at 2.46 and 1 at 2.58 Å), 2 Ni at 2.58 Å and 2 Ge at 2.91 Å", "Ge4": "2 Ni at 2.43 Å, 4 Ir (1 at 2.47, 2 at 2.56 and 1 at 2.58 Å) and 2 Ge at 2.92 Å"}, "shortest_distances_of_other_pairs_Å": {"Ni–Ni": 3.54}, "lowest_mixture_of_other_formulas": [{"formula": "IrGe", "space_group": "Pnma", "share_of_atoms": 0.5, "formation_energy_eV_per_atom": -0.335, "structure_is_from": "the Materials Project"}, {"formula": "NiIrGe2", "space_group": "Pmn2_1", "share_of_atoms": 0.5, "formation_energy_eV_per_atom": -0.338, "structure_is_from": "OQMD"}], "energy_above_that_mixture_meV_per_atom": -1}, "notes_on_the_results": {"notes": ["The relaxed crystal is itself among the listed phases, one from OQMD.", "No lower state came from starting with parallel or opposed spins."]}, "run_times": {"relaxation_and_ground_state": ["The learned potential PET-OMat, first guess at the structure, which DFT may not use (8 atoms): 13 s on 4 vCPUs (AMD EPYC).", "Our DFT code, r²SCAN single point, 9 runs (8 atoms): from 16 s (280 k-points, light settings) to 36 s (280 k-points, spin-polarised, light settings) on 4 vCPUs (AMD EPYC), summing to 3.7 min.", "Our DFT code, r²SCAN single point, 6 runs: from 14 s (8 atoms, 672 k-points) to 30 s (16 atoms, 160 k-points, spin-polarised, light settings) on 16 vCPUs (AMD EPYC), summing to 2.3 min.", "Our DFT code, r²SCAN relaxation (8 atoms, 300 k-points, 7 steps): 21 s on 16 vCPUs (AMD EPYC).", "Our DFT code, r²SCAN single point with band energies (8 atoms, 360 k-points, bands at 497 k-points): 22 s on 16 vCPUs (AMD EPYC).", "Our DFT code, r²SCAN single point with density of states (8 atoms, 160 k-points, 1,280-point k-mesh for the density of states): 18 s on 16 vCPUs (AMD EPYC).", "Our DFT code, r²SCAN+SOC single point with density of states (8 atoms, 160 k-points, 1,280-point k-mesh for the density of states): 63 s on 16 vCPUs (AMD EPYC).", "Together these used 86 vCPU-minutes."]}}